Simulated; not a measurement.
{"material": "In₀.₀₆₂₅Al₀.₉₃₇₅N/Al₀.₁₈₇₅Ga₀.₈₁₂₅N on AlN(0001)", "family": "junctions of wurtzite nitrides and oxides", "design": {"substrate": "AlN", "face": "0001", "first": "In0.0625Al0.9375N", "second": "Al0.1875Ga0.8125N"}, "junction": "In₀.₀₆₂₅Al₀.₉₃₇₅N/Al₀.₁₈₇₅Ga₀.₈₁₂₅N on AlN(0001)", "substrate": "AlN", "face": "0001", "method": "VASP. Each layer is strained to the substrate's lattice and relaxed in r²SCAN+rVV10. Its band edges are HSE06's, plus the shift that spin–orbit coupling gives the valence edge in r²SCAN. A superlattice of the two, relaxed in r²SCAN, lines them up. An alloy's conduction edge is the centre of its lowest unfolded valley.", "check_against_measurements": {"summary": "Against ten measured wurtzite junctions, all with GaN or ZnO as one side, changes in the barrier for holes were worse than predicting none. That comes from ScAlN on GaN, which missed a second-hand value (Jin et al., 2020, as quoted by Lonergan et al., 2026) by 0.79 eV. Our DFT code gives the same barrier within 0.01, and the cause is unchecked. Scandium was left out of these rules after that was seen. The other nine missed by 0.07 on average, where their measured barriers average only 0.11 and none is over 0.25, so they miss the bar too. Of four barriers for electrons, two came out at about half the measured value, and one at over twice it. Larger barriers are unchecked, and the gaps weren't scored.", "properties": {"barrier for electrons": {"bar": "missed, with only four measured junctions against the six needed, which were 0.18 eV off on barriers that average 0.33", "least_change_taken_as_resolved": "0.35 eV"}, "barrier for holes": {"bar": "missed, with an error in a change of 0.25 eV, or 0.09 without one junction with scandium, where predicting no change has 0.17 and the bar is half of that", "least_change_taken_as_resolved": "0.35 eV"}}, "failed": {"barrier for holes, counting one junction with scandium, which was then left out of the family": "an error in a change of 0.25 eV, against a bar of 0.09 and 0.17 for predicting no change"}}, "limits": "The atoms are at rest and the interfaces abrupt. Each layer is taken as coherent and uniform, whether or not it could be grown so. This method's gaps are mostly too small, by up to about 0.3 eV in cubic III–V compounds, 0.5 in cubic II–VI ones and 0.9 in ZnO, so it can close a narrow gap that is really open. On this polar face the layers' polarisation gives them fields. The barriers are the steps at the interfaces, without those. An alloy's small cell can split its top valence bands without any strain, which lifts its valence edge. The small cell also mixes the valleys, so the conduction edge can lie 0.3 eV above the cell's lowest level, and is then uncertain by about 0.1. The line-up is the mean over two cuts of the alloy's cell, of which the first is shown.", "definition": "A barrier is the step in energy that a carrier meets in passing from the first layer into the second, as the mean of the superlattice's two interfaces. For electrons it is the second layer's conduction edge less the first's, and for holes the first layer's valence edge less the second's.", "barriers_eV": {"HSE06": {"electrons": -0.732, "holes": -0.563}, "HSE06 with spin–orbit coupling": {"electrons": -0.732, "holes": -0.549}}, "alignment_as_calculated": "of type I, with both carriers in the second layer", "fields_along_0001_in_the_superlattices_layers_MV_per_cm": [3.5, -3.5], "first_layer": {"material": "In0.0625Al0.9375N", "cell": "one special quasirandom structure of 32 atoms", "unstrained_a_by_Vegards_law_A": 3.129, "mean_strain_in_plane_percent": -0.86, "strain_along_growth_axis_percent": 0.61, "mean_tensile_stress_in_plane_GPa": -4.1, "mean_bond_lengths_A": {"Al–N": 1.887, "In–N": 2.075}, "band_gap_eV": {"HSE06": 4.989, "HSE06 with spin–orbit coupling": 4.974}, "HSE06_valleys_above_conduction_edge_eV": {"Γ": [0.0], "U": [0.98, 0.98, 0.98], "K": [1.11], "M": [1.83, 1.83, 1.83]}, "r2SCAN_splitting_of_top_two_valence_bands_by_strain_and_the_cells_low_symmetry_eV": 0.031, "structure_before_relaxing": {"cell_A": [[6.204, 0.0, 0.0], [-3.102, 5.373, 0.0], [0.0, 0.0, 10.086]], "symbols": ["In", "N", "Al", "N", "Al", "N", "Al", "N", "Al", "N", "Al", "N", "Al", "N", "Al", "N", "Al", "N", "Al", "N", "Al", "N", "Al", "N", "Al", "N", "Al", "N", "Al", "N", "Al", "N"], "positions_A": [[-0.0, 1.791, 1.261], [-0.0, 1.791, 3.152], [1.551, 0.895, 3.782], [1.551, 0.895, 0.63], [-0.0, 1.791, 6.304], [-0.0, 1.791, 8.195], [1.551, 0.895, 8.826], [1.551, 0.895, 5.674], [-1.551, 4.477, 1.261], [-1.551, 4.477, 3.152], [-0.0, 3.582, 3.782], [-0.0, 3.582, 0.63], [-1.551, 4.477, 6.304], [-1.551, 4.477, 8.195], [-0.0, 3.582, 8.826], [-0.0, 3.582, 5.674], [3.102, 1.791, 1.261], [3.102, 1.791, 3.152], [4.653, 0.895, 3.782], [4.653, 0.895, 0.63], [3.102, 1.791, 6.304], [3.102, 1.791, 8.195], [4.653, 0.895, 8.826], [4.653, 0.895, 5.674], [1.551, 4.477, 1.261], [1.551, 4.477, 3.152], [3.102, 3.582, 3.782], [3.102, 3.582, 0.63], [1.551, 4.477, 6.304], [1.551, 4.477, 8.195], [3.102, 3.582, 8.826], [3.102, 3.582, 5.674]]}, "structure_after_relaxing": {"cell_A": [[6.204, 0.0, 0.0], [-3.102, 5.373, 0.0], [0.0, 0.0, 10.095]], "symbols": ["In", "N", "Al", "N", "Al", "N", "Al", "N", "Al", "N", "Al", "N", "Al", "N", "Al", "N", "Al", "N", "Al", "N", "Al", "N", "Al", "N", "Al", "N", "Al", "N", "Al", "N", "Al", "N"], "positions_A": [[-0.0, 1.791, 1.289], [-0.0, 1.791, 3.398], [1.572, 0.883, 3.831], [1.671, 0.826, 0.558], [0.0, 1.791, 6.292], [-0.0, 1.791, 8.209], [1.566, 0.887, 8.778], [1.564, 0.888, 5.72], [-1.54, 4.483, 1.237], [-1.545, 4.481, 3.16], [0.0, 3.606, 3.831], [0.0, 3.721, 0.558], [-1.559, 4.473, 6.305], [-1.564, 4.47, 8.189], [0.0, 3.599, 8.778], [-0.0, 3.597, 5.72], [3.102, 1.779, 1.237], [3.102, 1.784, 3.16], [4.632, 0.883, 3.831], [4.533, 0.826, 0.558], [3.102, 1.801, 6.305], [3.102, 1.806, 8.189], [4.638, 0.887, 8.778], [4.64, 0.888, 5.72], [1.54, 4.483, 1.237], [1.545, 4.481, 3.16], [3.102, 3.582, 3.762], [3.102, 3.582, 0.648], [1.559, 4.473, 6.305], [1.564, 4.47, 8.189], [3.102, 3.582, 8.821], [3.102, 3.582, 5.666]]}}, "second_layer": {"material": "Al0.1875Ga0.8125N", "cell": "one special quasirandom structure of 32 atoms", "unstrained_a_by_Vegards_law_A": 3.167, "mean_strain_in_plane_percent": -2.05, "strain_along_growth_axis_percent": 1.1, "mean_tensile_stress_in_plane_GPa": -9.9, "mean_bond_lengths_A": {"Al–N": 1.876, "Ga–N": 1.926}, "band_gap_eV": {"HSE06": 3.694, "HSE06 with spin–orbit coupling": 3.693}, "HSE06_valleys_above_conduction_edge_eV": {"Γ": [0.0], "U": [1.72, 1.75, 1.72], "K": [2.28], "M": [2.92, 2.97, 2.92]}, "r2SCAN_splitting_of_top_two_valence_bands_by_strain_and_the_cells_low_symmetry_eV": 0.01, "structure_before_relaxing": {"cell_A": [[6.204, 0.0, 0.0], [-3.102, 5.373, 0.0], [0.0, 0.0, 10.413]], "symbols": ["Al", "N", "Ga", "N", "Ga", "N", "Ga", "N", "Ga", "N", "Ga", "N", "Ga", "N", "Ga", "N", "Al", "N", "Ga", "N", "Ga", "N", "Ga", "N", "Ga", "N", "Al", "N", "Ga", "N", "Ga", "N"], "positions_A": [[-0.0, 1.791, 1.302], [-0.0, 1.791, 3.254], [1.551, 0.895, 3.905], [1.551, 0.895, 0.651], [-0.0, 1.791, 6.508], [-0.0, 1.791, 8.46], [1.551, 0.895, 9.111], [1.551, 0.895, 5.857], [-1.551, 4.477, 1.302], [-1.551, 4.477, 3.254], [-0.0, 3.582, 3.905], [-0.0, 3.582, 0.651], [-1.551, 4.477, 6.508], [-1.551, 4.477, 8.46], [-0.0, 3.582, 9.111], [-0.0, 3.582, 5.857], [3.102, 1.791, 1.302], [3.102, 1.791, 3.254], [4.653, 0.895, 3.905], [4.653, 0.895, 0.651], [3.102, 1.791, 6.508], [3.102, 1.791, 8.46], [4.653, 0.895, 9.111], [4.653, 0.895, 5.857], [1.551, 4.477, 1.302], [1.551, 4.477, 3.254], [3.102, 3.582, 3.905], [3.102, 3.582, 0.651], [1.551, 4.477, 6.508], [1.551, 4.477, 8.46], [3.102, 3.582, 9.111], [3.102, 3.582, 5.857]]}, "structure_after_relaxing": {"cell_A": [[6.204, 0.0, 0.0], [-3.102, 5.373, 0.0], [0.0, 0.0, 10.397]], "symbols": ["Al", "N", "Ga", "N", "Ga", "N", "Ga", "N", "Ga", "N", "Ga", "N", "Ga", "N", "Ga", "N", "Al", "N", "Ga", "N", "Ga", "N", "Ga", "N", "Ga", "N", "Al", "N", "Ga", "N", "Ga", "N"], "positions_A": [[-0.0, 1.789, 1.3], [-0.0, 1.792, 3.18], [1.552, 0.903, 3.887], [1.554, 0.933, 0.688], [0.0, 1.788, 6.511], [-0.0, 1.788, 8.449], [1.553, 0.898, 9.13], [1.551, 0.898, 5.828], [-1.553, 4.476, 1.319], [-1.584, 4.458, 3.262], [-0.0, 3.575, 3.899], [0.0, 3.545, 0.663], [-1.558, 4.475, 6.495], [-1.553, 4.481, 8.443], [-0.0, 3.583, 9.116], [0.0, 3.579, 5.839], [3.102, 1.792, 1.312], [3.102, 1.831, 3.203], [4.652, 0.903, 3.887], [4.65, 0.933, 0.688], [3.102, 1.796, 6.498], [3.102, 1.791, 8.438], [4.651, 0.898, 9.13], [4.653, 0.898, 5.828], [1.553, 4.476, 1.319], [1.585, 4.458, 3.262], [3.102, 3.574, 3.89], [3.102, 3.542, 0.659], [1.558, 4.475, 6.495], [1.553, 4.481, 8.443], [3.102, 3.58, 9.119], [3.102, 3.579, 5.778]]}}, "superlattice_before_relaxing": {"cell_A": [[6.204, 0.0, 0.0], [-3.102, 5.373, 0.0], [0.0, 0.0, 30.739]], "symbols": ["In", "N", "Al", "N", "Al", "N", "Al", "N", "Al", "N", "Al", "N", "Al", "N", "Al", "N", "Al", "N", "Al", "N", "Al", "N", "Al", "N", "Al", "N", "Al", "N", "Al", "N", "Al", "N", "In", "N", "Al", "N", "Al", "N", "Al", "N", "Al", "N", "Al", "N", "Al", "N", "Al", "N", "Al", "N", "Ga", "N", "Ga", "N", "Ga", "N", "Ga", "N", "Ga", "N", "Ga", "N", "Ga", "N", "Al", "N", "Ga", "N", "Ga", "N", "Ga", "N", "Ga", "N", "Al", "N", "Ga", "N", "Ga", "N", "Al", "N", "Ga", "N", "Ga", "N", "Ga", "N", "Al", "N", "Ga", "N", "Ga", "N", "Al", "N"], "positions_A": [[-0.0, 1.791, 1.289], [-0.0, 1.791, 3.398], [1.572, 0.883, 3.831], [1.671, 0.826, 0.558], [-0.0, 1.791, 6.292], [-0.0, 1.791, 8.209], [1.566, 0.887, 8.778], [1.564, 0.888, 5.72], [-1.54, 4.483, 1.237], [-1.545, 4.481, 3.16], [-0.0, 3.606, 3.831], [-0.0, 3.721, 0.558], [-1.559, 4.473, 6.305], [-1.564, 4.47, 8.189], [-0.0, 3.599, 8.778], [0.0, 3.597, 5.72], [3.102, 1.779, 1.237], [3.102, 1.784, 3.16], [4.632, 0.883, 3.831], [4.533, 0.826, 0.558], [3.102, 1.801, 6.305], [3.102, 1.806, 8.189], [4.638, 0.887, 8.778], [4.64, 0.888, 5.72], [1.54, 4.483, 1.237], [1.545, 4.481, 3.16], [3.102, 3.582, 3.762], [3.102, 3.582, 0.648], [1.559, 4.473, 6.305], [1.564, 4.47, 8.189], [3.102, 3.582, 8.821], [3.102, 3.582, 5.666], [-0.0, 1.791, 11.384], [-0.0, 1.791, 13.493], [1.572, 0.883, 13.926], [1.671, 0.826, 10.653], [-1.54, 4.483, 11.332], [-1.545, 4.481, 13.255], [-0.0, 3.606, 13.926], [-0.0, 3.721, 10.653], [3.102, 1.779, 11.332], [3.102, 1.784, 13.255], [4.632, 0.883, 13.926], [4.533, 0.826, 10.653], [1.54, 4.483, 11.332], [1.545, 4.481, 13.255], [3.102, 3.582, 13.857], [3.102, 3.582, 10.743], [-0.0, 1.789, 16.443], [-0.0, 1.792, 18.323], [1.552, 0.903, 19.029], [1.554, 0.933, 15.831], [0.0, 1.788, 21.653], [-0.0, 1.788, 23.592], [1.553, 0.898, 24.273], [1.551, 0.898, 20.97], [-1.553, 4.476, 16.462], [-1.584, 4.458, 18.404], [-0.0, 3.575, 19.042], [0.0, 3.545, 15.806], [-1.558, 4.475, 21.638], [-1.553, 4.481, 23.586], [-0.0, 3.583, 24.259], [0.0, 3.579, 20.981], [3.102, 1.792, 16.455], [3.102, 1.831, 18.345], [4.652, 0.903, 19.029], [4.65, 0.933, 15.831], [3.102, 1.796, 21.641], [3.102, 1.791, 23.581], [4.651, 0.898, 24.273], [4.653, 0.898, 20.97], [1.553, 4.476, 16.462], [1.585, 4.458, 18.404], [3.102, 3.574, 19.032], [3.102, 3.542, 15.801], [1.558, 4.475, 21.638], [1.553, 4.481, 23.586], [3.102, 3.58, 24.261], [3.102, 3.579, 20.921], [-0.0, 1.789, 26.84], [-0.0, 1.792, 28.72], [1.552, 0.903, 29.427], [1.554, 0.933, 26.228], [-1.553, 4.476, 26.859], [-1.584, 4.458, 28.802], [-0.0, 3.575, 29.439], [0.0, 3.545, 26.203], [3.102, 1.792, 26.852], [3.102, 1.831, 28.743], [4.652, 0.903, 29.427], [4.65, 0.933, 26.228], [1.553, 4.476, 26.859], [1.585, 4.458, 28.802], [3.102, 3.574, 29.43], [3.102, 3.542, 26.199]]}, "superlattice_after_relaxing": {"cell_A": [[6.204, 0.0, 0.0], [-3.102, 5.373, 0.0], [0.0, 0.0, 30.739]], "symbols": ["In", "N", "Al", "N", "Al", "N", "Al", "N", "Al", "N", "Al", "N", "Al", "N", "Al", "N", "Al", "N", "Al", "N", "Al", "N", "Al", "N", "Al", "N", "Al", "N", "Al", "N", "Al", "N", "In", "N", "Al", "N", "Al", "N", "Al", "N", "Al", "N", "Al", "N", "Al", "N", "Al", "N", "Al", "N", "Ga", "N", "Ga", "N", "Ga", "N", "Ga", "N", "Ga", "N", "Ga", "N", "Ga", "N", "Al", "N", "Ga", "N", "Ga", "N", "Ga", "N", "Ga", "N", "Al", "N", "Ga", "N", "Ga", "N", "Al", "N", "Ga", "N", "Ga", "N", "Ga", "N", "Al", "N", "Ga", "N", "Ga", "N", "Al", "N"], "positions_A": [[0.0, 1.788, 1.318], [0.0, 1.791, 3.418], [1.572, 0.883, 3.848], [1.674, 0.828, 0.592], [0.0, 1.791, 6.306], [0.0, 1.791, 8.216], [1.567, 0.886, 8.79], [1.564, 0.887, 5.73], [-1.547, 4.48, 1.251], [-1.548, 4.48, 3.169], [0.0, 3.607, 3.845], [0.0, 3.719, 0.599], [-1.559, 4.472, 6.32], [-1.564, 4.469, 8.197], [0.0, 3.599, 8.793], [0.0, 3.598, 5.728], [3.102, 1.787, 1.258], [3.102, 1.787, 3.172], [4.632, 0.883, 3.848], [4.53, 0.828, 0.592], [3.102, 1.8, 6.32], [3.102, 1.806, 8.196], [4.638, 0.886, 8.79], [4.64, 0.887, 5.73], [1.547, 4.48, 1.251], [1.548, 4.48, 3.169], [3.102, 3.583, 3.783], [3.102, 3.579, 0.625], [1.559, 4.472, 6.32], [1.564, 4.469, 8.197], [3.102, 3.581, 8.836], [3.102, 3.582, 5.677], [-0.0, 1.788, 11.392], [-0.0, 1.788, 13.494], [1.574, 0.885, 13.939], [1.672, 0.824, 10.658], [-1.54, 4.483, 11.346], [-1.545, 4.482, 13.263], [-0.0, 3.604, 13.93], [-0.0, 3.72, 10.662], [3.102, 1.777, 11.342], [3.102, 1.781, 13.255], [4.63, 0.885, 13.939], [4.532, 0.824, 10.658], [1.54, 4.483, 11.346], [1.545, 4.482, 13.263], [3.102, 3.578, 13.865], [3.102, 3.581, 10.75], [-0.0, 1.79, 16.408], [-0.0, 1.792, 18.303], [1.549, 0.906, 19.011], [1.567, 0.925, 15.825], [-0.0, 1.789, 21.641], [0.0, 1.788, 23.587], [1.553, 0.898, 24.262], [1.549, 0.899, 20.96], [-1.56, 4.473, 16.461], [-1.588, 4.457, 18.405], [-0.0, 3.572, 19.025], [-0.0, 3.563, 15.807], [-1.556, 4.477, 21.623], [-1.551, 4.482, 23.578], [0.0, 3.582, 24.25], [-0.0, 3.578, 20.972], [3.102, 1.797, 16.449], [3.102, 1.837, 18.342], [4.655, 0.906, 19.011], [4.637, 0.925, 15.825], [3.102, 1.794, 21.626], [3.102, 1.788, 23.573], [4.652, 0.898, 24.262], [4.654, 0.899, 20.96], [1.559, 4.473, 16.461], [1.588, 4.457, 18.405], [3.102, 3.574, 19.03], [3.102, 3.541, 15.758], [1.556, 4.477, 21.623], [1.551, 4.482, 23.578], [3.102, 3.58, 24.238], [3.102, 3.579, 20.921], [0.0, 1.789, 26.837], [0.0, 1.792, 28.735], [1.569, 0.895, 29.398], [1.552, 0.934, 26.224], [-1.559, 4.473, 26.837], [-1.594, 4.454, 28.78], [0.0, 3.595, 29.408], [0.0, 3.544, 26.201], [3.102, 1.797, 26.831], [3.102, 1.844, 28.721], [4.635, 0.895, 29.398], [4.652, 0.934, 26.224], [1.559, 4.473, 26.837], [1.595, 4.454, 28.78], [3.102, 3.575, 29.436], [3.102, 3.541, 26.177]]}, "run_times": ["r²SCAN+rVV10 relaxation of a strained layer in VASP, 2 runs (32 atoms): 1,158 to 1,366 s each on 16 vCPUs (AMD EPYC, Intel Xeon).", "r²SCAN and HSE06 levels of a strained layer in VASP, 2 runs (32 atoms): 778 to 1,935 s each on 16 vCPUs (AMD EPYC, Intel Xeon).", "r²SCAN levels of a strained layer, without and with spin–orbit coupling, in VASP, 2 runs (32 atoms): 345 to 1,033 s each on 16 vCPUs (AMD EPYC, Intel Xeon).", "r²SCAN relaxation of the superlattice in VASP, 2 runs (96 atoms): 1,026 to 1,799 s each on 60 vCPUs (AMD EPYC, Intel Xeon)."]}